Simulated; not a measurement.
{"formula": "K2Li2USe4", "space_group": "C2/m", "property": "magnetic ground state among collinear orders", "method": {"name": "r²SCAN+rVV10", "program": "dft", "known_error": "On compounds of Ce, Yb and the actinides in our tests, it told rightly whether a magnet has a net moment or is an antiferromagnet in 29 of 41, and gave moments to 30 of 43 that have no magnetic order. Its competing phases and elements may have used any of our builds. Put on one zero, their energies agreed within 0.13 meV per atom in nine of ten, but about one magnetic run in fifty ended in another state."}, "notes": ["The moments are spins alone, and a site's is that within a sphere whose radius is about 0.4 of its atom's shortest bond.", "A label such as Se1 counts that element's sites, in the structure's order.", "A partly filled 5f shell has several states in r²SCAN, and a calculation can end in one that is up to 0.1 eV per atom above the lowest, with another gap and another ranking of the magnetic orders.", "The moments on uranium are the spins alone, without the orbital moment, which opposes the spin and is usually as large or larger. The real moments on uranium, and their order, may be quite different, or they may vanish.", "r²SCAN puts the filled 5f levels of uranium too high and the empty ones too low, so the real gap may be much wider than r²SCAN's."], "caution": "Some of these results are doubtful; see the notes after them.", "values": {"magnetic_order": "antiferromagnetic", "kind_of_order_is_decided_in_this_method": false, "net_moment_μB_per_formula_unit": 0.0, "site_moments_μB": {"U": [2.01, -2.01], "Se1": [0.03, -0.03], "Se2": [0.04, -0.04]}, "list_of_orders": [{"order": "the ground state's order (spins opposed in none of the U–U pairs at 4.24 Å, all at 7.70 Å and none at 7.92 Å)", "energy_meV_per_magnetic_atom": -0.4}, {"order": "spins opposed in none of the U–U pairs at 4.24 Å, all at 7.70 Å and half at 7.92 Å", "energy_meV_per_magnetic_atom": -0.4}, {"order": "spins opposed in none of the U–U pairs at 4.24 Å, all at 7.70 Å and all at 7.92 Å", "energy_meV_per_magnetic_atom": -0.3}, {"order": "spins opposed in none of the U–U pairs at 4.24 Å, half at 7.70 Å and none at 7.92 Å", "energy_meV_per_magnetic_atom": -0.2}, {"order": "parallel spins", "energy_meV_per_magnetic_atom": 0}, {"order": "spins opposed in all of the U–U pairs at 4.24 Å, all at 7.70 Å and half at 7.92 Å", "energy_meV_per_magnetic_atom": 15.5}]}, "structure": {"cell": {"a": 15.269, "b": 4.236, "c": 7.698, "beta": 110.54}, "sites": [["K", "4i", 0.1371, 0, 0.5627], ["Li", "4i", 0.3173, 0, 0.0106], ["U", "2a", 0, 0, 0], ["Se", "4i", 0.197, 0, 0.1774], ["Se", "4i", 0.4838, 0, 0.2384]], "relaxed_in": "r²SCAN+rVV10", "starting_structure": "a calculated one from the Alexandria database"}, "ground_state": {"method": "r²SCAN+rVV10", "program": "dft", "energy_above_hull_meV_per_atom": null}, "notes_on_the_results": {"notes": ["By their coarse meshes of k-points, the list's energies can be several meV off.", "The magnetic order is undecided, since the lowest states are too close to rank with confidence. One of them has a net moment of 2.0 μB per formula unit, and the values are for another. Spins are parallel out to 4.24 Å, and opposed in all of the U–U pairs at 7.70 Å and in none at 7.92 Å. The spins form alternating (001) layers, 7.2 Å apart.", "This is the lowest state found from 11 collinear starts. The list's distances and energies, per U, are from rougher runs with fewer k-points, on the structure relaxed from parallel spins. With the full k-points, and relaxed only where that promised a gain, this state lies 0.4 meV per U below parallel spins. Relaxing this order promised next to no gain, so its structure is the one to which the parallel start relaxed. The list leaves out further states.", "The gap can differ in other magnetic orders that lie close in energy.", "The f electrons can settle in several states here, and a plain start needn't reach the lowest. So after a first relaxation and search of the magnetic orders, the DFT code searched for it, on coarse settings and with no symmetry imposed. The r²SCAN+rVV10 structure and order were then found again, starting from that search's orbitals, which have less symmetry than the structure that is given, as the final ones may. A lower state may still exist, as in a larger cell. The starts and orders that this record tells of are the second search's. Each search of the orbitals was also tried with a negligible U, of 10⁻⁶ eV, which can change where it ends. The crystal isn't compared with competing phases, since their orbitals weren't searched in that way. The ground state wasn't run with spin–orbit coupling."]}}